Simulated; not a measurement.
{"formula": "Sc2CuAg3", "space_group": "P4mm", "property": "electric field gradients and quadrupole couplings", "method": {"name": "r²SCAN", "program": "dft", "known_error": "In our tests on 74 crystals, 83 quadrupole couplings of various elements lay typically 10% from the measured ones, and within 25% four times in five, though small ones can be far off."}, "notes": ["The gradients are for atoms at rest. Vzz is the tensor's principal value of largest size. A coupling is the size of eQVzz/h, for the isotope's tabulated quadrupole moment Q (Stone, IAEA, INDC(NDS)-0833, 2021). A site's number counts its element's sites in the structure's order."], "structure": {"cell": {"a": 3.468, "c": 8.804}, "sites": [["Sc", "1a", 0, 0, 0], ["Sc", "1b", 0.5, 0.5, 0.4837], ["Cu", "1a", 0, 0, 0.3285], ["Ag", "1a", 0, 0, 0.6549], ["Ag", "1b", 0.5, 0.5, 0.17], ["Ag", "1b", 0.5, 0.5, 0.827]], "relaxed_in": "r²SCAN", "starting_structure": "a calculated one from the Open Quantum Materials Database"}, "values": {"sites": {"Sc1": {"Vzz_1e21_V_per_m2": 0.81, "asymmetry": 0.0, "isotope": "45Sc", "quadrupole_coupling_size_MHz": 4.28, "highest_NQR_line_MHz": 0.918}, "Sc2": {"Vzz_1e21_V_per_m2": 0.77, "asymmetry": 0.0, "isotope": "45Sc", "quadrupole_coupling_size_MHz": 4.1, "highest_NQR_line_MHz": 0.878}, "Cu": {"Vzz_1e21_V_per_m2": -1.99, "asymmetry": 0.0, "Vzz_axis": "along c (along its bonds to Ag and Sc)", "isotope": "63Cu", "quadrupole_coupling_size_MHz": 10.6, "highest_NQR_line_MHz": 5.3}, "Ag1": {"Vzz_1e21_V_per_m2": -6.31, "asymmetry": 0.0}, "Ag2": {"Vzz_1e21_V_per_m2": -2.27, "asymmetry": 0.0}, "Ag3": {"Vzz_1e21_V_per_m2": -4.62, "asymmetry": 0.0}}}, "ground_state": {"method": "r²SCAN", "program": "dft", "energy_above_hull_meV_per_atom": 20, "magnetic_order": "none"}, "notes_on_the_results": {"notes": ["By Löwdin's projections, Cu's d orbitals hold 9.74 electrons, and dxy + dx²−y² − (dxz + dyz)/2 − dz² is +0.01, with z along the axis of Vzz. These counts move charge from anions to cations, so they compare only between sites with like neighbours, and to about 0.03 electron. A positive imbalance makes Vzz more positive, but uneven p orbitals, which aren't counted, often outweigh it.", "At Sc1, Sc2, Ag1, Ag2 and Ag3, a coarser mesh of k-points may change the gradient by up to a quarter, or by 0.04 × 10²¹ V/m² where it is small."]}, "run_times": {"this_property": ["r²SCAN single point with electric field gradients (6 atoms, 3,888 k-points): 23 s on 16 vCPUs (AMD EPYC).", "r²SCAN single point with electric field gradients (6 atoms, 1,620 k-points): 37 s on 4 vCPUs (AMD EPYC).", "r²SCAN single point (6 atoms, 784 k-points): 35 s on 4 vCPUs (AMD EPYC).", "Together these used 11 vCPU-minutes."]}}